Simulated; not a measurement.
{"formula": "Rb2Mg2InBr7", "space_group": "I4/mmm", "property": "spin–orbit splittings at the band edges", "method": {"name": "r²SCAN with spin–orbit coupling", "program": "dft", "known_error": "In our tests on 11 semiconductors with no atom heavier than tellurium, r²SCAN's split-off energies were typically 5% under the measured ones (in Carrier and Wei, arXiv:cond-mat/0403409), while its gaps are usually too narrow, and its spin splittings have had only one test against measurement (Sakano et al., arXiv:1205.3005)."}, "notes": ["The bands, and so the gap, were made self-consistent with spin–orbit coupling, with no atom moved.", "The crystal has an inversion, which with time reversal keeps every level twofold, so no band's spins are split.", "Coordinates of k are in the reciprocal axes of the conventional cell.", "The remaining notes are on the crystal's structure and ground state.", "The gap of a halide in r²SCAN+rVV10 is typically 25 to 35% too narrow, by our tests."], "values": {"r²SCAN_gap_without_the_coupling_eV": 4.07, "r²SCAN_gap_with_the_coupling_eV": 4.04, "valence_top_at": "zone-boundary point k = (0.5, 0, 0.5)", "conduction_bottom_at": "near k = (0, 0, 0.33)", "valence_spin_splitting_meV": 0, "valence_spin_splitting_coefficient_α_eV_Å": 0, "conduction_spin_splitting_meV": 0, "conduction_spin_splitting_coefficient_α_eV_Å": 0}, "structure": {"cell": {"a": 5.259, "c": 27.213}, "sites": [["Rb", "4e", 0, 0, 0.1806], ["Mg", "4e", 0, 0, 0.4012], ["In", "2a", 0, 0, 0], ["Br", "2b", 0, 0, 0.5], ["Br", "4e", 0, 0, 0.305], ["Br", "8g", 0, 0.5, 0.0935]], "relaxed_in": "r²SCAN+rVV10", "starting_structure": "a calculated one from the Alexandria database"}, "ground_state": {"method": "r²SCAN+rVV10", "program": "dft", "energy_above_hull_meV_per_atom": 39, "magnetic_order": "none"}, "notes_on_the_results": {"notes": ["Without the coupling, neither edge is a threefold level that lies clear of the other bands, so no split-off energy is given."]}, "run_times": {"this_property": ["r²SCAN single point, 2 runs (12 atoms): 14 s (100 k-points) and 15 s (25 k-points) on 4 vCPUs (Intel Xeon).", "r²SCAN single point with band energies, 2 runs (12 atoms, 25 k-points): 17 s (bands at 30 k-points) and 20 s (bands at 16 k-points) on 4 vCPUs (Intel Xeon).", "r²SCAN+SOC single point with band energies (12 atoms, 25 k-points, with a search for the band edges over many further k-points): 19 s on 16 vCPUs (Intel Xeon).", "Together these used 9.5 vCPU-minutes."]}}